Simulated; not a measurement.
{"formula": "V6PtGa", "space_group": "Amm2", "property": "relaxed structure and formation energy", "method": {"name": "r²SCAN", "program": "dft", "known_error": "On magnetic metals in our tests, it missed measured formation enthalpies by 0.08 eV per atom and volumes by 2% on average. Its competing phases and elements may have used any of our builds. Put on one zero, their energies agreed within 0.13 meV per atom in nine of ten, but about one magnetic run in fifty ended in another state."}, "notes": ["A learned potential took the relaxation's first steps, and DFT finished it. No distortion of lower symmetry was looked for, except any that an order of spins or orbitals brings, so the crystal may be unstable against one.", "The values with spin–orbit coupling rest on a further run, with no atom moved and the spins started along c. All the others leave it out.", "The hull is built from a list of measured and predicted phases of these elements, in the same method. Most of those were relaxed by a learned potential and then loosely by DFT, which in a few left the potential's cell as it was.", "In our tests the cohesive energies of 22 transition metals missed by 0.4 eV per atom on average, and a compound carries its elements' errors in proportion.", "The states at the Fermi level are averaged over about 0.1 eV.", "A label such as V1 counts that element's sites, in the structure's order.", "The formation energy is relative to bcc V, fcc Pt and α-Ga.", "r²SCAN can give a metal moments that are too large, or that the real one lacks, and can choose the wrong order."], "values": {"formation_energy_eV_per_atom": -0.287, "energy_above_hull_meV_per_atom": 99, "cohesive_energy_eV_per_atom": 4.86, "band_gap_eV": 0.0, "states_at_fermi_level_per_eV_per_atom": 0.8, "unenhanced_sommerfeld_coefficient_mJ_per_K2_per_mol_of_atoms": 1.89, "density_g_per_cm3": 8.65, "volume_Å3_per_atom": 13.68, "magnetic_order": "ferrimagnetic", "kind_of_order_is_decided_in_this_method": true, "net_moment_μB_per_formula_unit": 0.05, "formation_energy_with_spin_orbit_eV_per_atom": -0.292, "band_gap_with_spin_orbit_eV": 0.0, "states_at_fermi_level_with_spin_orbit_per_eV_per_atom": 0.81, "dimensions_of_bonding": 3, "is_polar": true, "nearest_neighbours_Å": {"V–V": 2.51, "V–Ga": 2.56, "V–Pt": 2.6}, "neighbours": {"V1": "10 V (8 at 2.58 to 2.67 and 2 at 3.10 Å), 2 Ga at 2.88 Å and 2 Pt at 2.94 Å", "V2": "10 V (8 at 2.51 to 2.75 and 2 at 3.10 Å), 2 Ga at 2.95 Å and 2 Pt at 2.96 Å", "V3": "10 V at 2.59 to 3.22 Å, 2 Pt at 2.60 and 2.66 Å and 2 Ga at 2.61 Å", "V4": "10 V at 2.51 to 3.22 Å, 2 Ga at 2.56 and 2.70 Å and 2 Pt at 2.63 Å", "Pt": "12 V at 2.60 to 2.96 Å", "Ga": "12 V at 2.56 to 2.95 Å"}, "shortest_distances_of_other_pairs_Å": {"Pt–Ga": 3.28}, "lowest_mixture_of_other_formulas": [{"formula": "V12Pt3Ga", "space_group": "Pmmm", "share_of_atoms": 0.667, "formation_energy_eV_per_atom": -0.441, "structure_is_by_analogy": true}, {"formula": "V3Ga", "space_group": "Fm-3m", "share_of_atoms": 0.333, "formation_energy_eV_per_atom": -0.278, "structure_is_from": "our own calculations"}], "energy_above_that_mixture_meV_per_atom": 99}, "structure": {"cell": {"a": 4.269, "b": 5.884, "c": 8.715}, "sites": [["V", "2a", 0, 0, 0], ["V", "2b", 0.5, 0, 0.2575], ["V", "4d", 0, 0.2484, 0.2457], ["V", "4e", 0.5, 0.2435, 0.0217], ["Pt", "2a", 0, 0, 0.4921], ["Ga", "2b", 0.5, 0, 0.7783]], "relaxed_in": "r²SCAN", "before_relaxation": {"source": "a calculated one from the Alexandria database", "space_group": "Amm2", "cell": {"a": 4.315, "b": 5.864, "c": 8.739}, "sites": [["V", "2a", 0, 0, 0], ["V", "2b", 0.5, 0, 0.2589], ["V", "4d", 0, 0.2497, 0.2445], ["V", "4e", 0.5, 0.2456, 0.0242], ["Pt", "2a", 0, 0, 0.489], ["Ga", "2b", 0.5, 0, 0.7808]]}}, "notes_on_the_results": {"notes": ["Another structure of this formula, one from OQMD in space group Pm-3, lies 90 meV per atom below the crystal. That structure has a formation energy of −0.377 eV per atom and 13.6 Å³ per atom, and is listed with 8 atoms in its primitive cell. On its own mesh of k-points, that structure's gap is zero in r²SCAN."]}, "run_times": {"relaxation_and_ground_state": ["The learned potential PET-OMat, first guess at the structure, which DFT may not use (8 atoms): 8 s on 4 vCPUs (AMD EPYC).", "r²SCAN single point, 3 runs (8 atoms, spin-polarised): from 68 s (90 k-points) to 1.8 min (288 k-points, light settings) on 4 vCPUs (Intel Xeon), summing to 4.5 min.", "r²SCAN relaxation, 5 runs: from 20 s (8 atoms, 360 k-points, 8 steps) to 65 s (16 atoms, 180 k-points, spin-polarised, 7 steps) on 16 vCPUs (Intel Xeon), summing to 3.9 min.", "r²SCAN single point, 20 runs (8 atoms): from 13 s (288 k-points, light settings) to 1.9 min (288 k-points, spin-polarised, light settings) on 4 vCPUs (Intel Xeon), summing to 18 min.", "r²SCAN single point, 19 runs (spin-polarised): from 18 s to 81 s (both of those: 16 atoms, 144 k-points, light settings) on 16 vCPUs (Intel Xeon), summing to 11 min.", "r²SCAN single point with band energies (8 atoms, 768 k-points, bands at 585 k-points, spin-polarised): 60 s on 16 vCPUs (Intel Xeon).", "r²SCAN single point with density of states (8 atoms, 180 k-points, 1,440-point k-mesh for the density of states, spin-polarised): 26 s on 16 vCPUs (Intel Xeon).", "r²SCAN+SOC single point with density of states (8 atoms, 180 k-points, 1,440-point k-mesh for the density of states): 1.9 min on 16 vCPUs (Intel Xeon).", "Together these used 6.3 vCPU-hours."]}}